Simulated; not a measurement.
{"formula": "CsCoFe2Cl8", "space_group": "P-1", "property": "band gap", "method": {"name": "HSE06, without phonons or spin–orbit coupling", "program": "The DFT code, with its own PAW data", "known_error": "In our tests on 44 magnetic insulators of 3d metals, HSE06 missed the measured gap, mostly an edge of absorption, by 0.7 eV on average, and was usually too wide."}, "notes": ["HSE06 can hold up moments and open a false gap in a compound that is really a metal, as many with one d electron or a mixed valence are.", "The remaining notes are on the crystal's structure and ground state.", "The crystal's structure is within 0.1 Å of space group C2/m.", "r²SCAN+U+rVV10 can choose the wrong magnetic order, or give one to a crystal that really has none.", "With a U, an order of the d orbitals can distort a crystal far more than it really does."], "caution": "The crystal's structure or ground state is in some doubt; see the notes after the results.", "values": {"band_gap_eV": 0.47, "gap_type": null, "least_direct_gap_eV": null, "sizes_of_the_largest_moments_within_atomic_spheres_μB": {"Fe": 4.05, "Co": 2.67, "Cl": 0.18}}, "structure": {"cell": {"a": 6.141, "b": 6.184, "c": 9.442, "alpha": 80.59, "beta": 80.26, "gamma": 68.51}, "sites": [["Cs", "1a", 0, 0, 0], ["Co", "1b", 0, 0, 0.5], ["Fe", "2i", 0.396, 0.3968, 0.301], ["Cl", "2i", 0.2077, 0.7161, 0.6908], ["Cl", "2i", 0.2351, 0.2358, 0.5053], ["Cl", "2i", 0.2826, 0.7908, 0.308], ["Cl", "2i", 0.3291, 0.3243, 0.0926]], "relaxed_in": "r²SCAN+U+rVV10 (U = 2.3 eV on Co and 2.5 eV on Fe)", "starting_structure": "a calculated one from the Alexandria database"}, "ground_state": {"method": "r²SCAN+U+rVV10", "program": "dft", "energy_above_hull_meV_per_atom": 94, "band_gap_eV": 0.0, "magnetic_order": "ferrimagnetic", "kind_of_order_is_decided_in_this_method": false}, "notes_on_the_results": {"notes": ["By itself the majority spin has a gap of 3.63 eV, and the minority spin one of 0.47.", "The band edges were sought over the whole zone, but the least direct gap wasn't.", "HSE06's state is the lowest that the DFT code found in a search among other orbitals, spin states and valences, in the ground state's cell and magnetic order.", "It lies 5.7 meV per atom below the state that HSE06 reaches without a search, which has no gap.", "Atoms of Fe whose moments are alike in size in r²SCAN+U+rVV10, at about 3.70 μB, have from 3.53 to 4.05 μB in it.", "Its electrons have less symmetry than the structure, which wasn't relaxed in that state.", "A distortion would probably widen the gap.", "The search can miss a lower state, and doesn't try orders of the charges or orbitals that need a larger cell.", "The gap is from a k-mesh of 60 points, and changes by under 1% on one of 168.", "The remaining notes are on the crystal's structure and ground state.", "The crystal's relaxation began in space group C2/m with 12 atoms in the primitive cell, and didn't keep that symmetry.", "The magnetic order is undecided, since the lowest states are too close to rank with confidence.", "The ground state's Fermi level lies about 0.2 eV above a gap of about 1.2 eV, with 1 electron between them for every 12 atoms, and about 0.1 eV below a gap of about 1.5 eV, with 1 hole between them for every 12 atoms.", "The crystal comes out as a metal with its U, which suits insulators: a U favours moments, and an order of charges or orbitals that would open a gap can be missed."]}, "run_times": {"this_property": ["HSE06 single point (12 atoms, 60 k-points, spin-polarised): 2.2 min on 16 vCPUs (Intel Xeon).", "HSE06 search for a lower state of the electrons (12 atoms, 60 k-points, spin-polarised): 13 min on 16 vCPUs (Intel Xeon).", "HSE06 single point with a search for the band edges (12 atoms, 60 k-points, spin-polarised): 62 s on 16 vCPUs (Intel Xeon).", "HSE06 single point with a search for the band edges, on a denser k-mesh (12 atoms, 168 k-points, spin-polarised): 3.2 min on 16 vCPUs (Intel Xeon).", "Together these used 5.3 vCPU-hours."]}}